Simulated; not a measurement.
{"series": "abstraction by a radical, as the reaction changes (crystal: Si; face: (111); cover of the other sites: H; at a surface Si atom)", "what_changes": "the reaction", "about": "These values are gathered from the members' own records, and the series may have further members that aren't given here. A pair of members is compared in the methods that have both. The methods disagree on it if two put it in opposite orders, each by more than any stated margin, and it's otherwise too close to tell if one is within that margin. Signs are counted likewise. A percentage is null where the mean size is within the margin. Agreement between methods doesn't show that they're right.", "quantities": [{"quantity": "the barrier from the lowest earlier minimum on the surface to the saddle, in eV", "methods_and_checks": ["Plane-wave PAW DFT on slabs in the DFT code, with no zero-point terms. A learned potential proposed the structures, r²SCAN+rVV10 converged them, and any other method is a single point on those. This sort of step missed our check against measurements. Against 3 measured activation energies for an H atom to take hydrogen from silicon or diamond, with zero-point terms added and the lowest of our mechanisms for each, r²SCAN+rVV10 was off by 0.15 eV on average (131% of their mean size), and too low in each. Most of that error is diamond's, as silicon has almost no barrier. RPBE has no dispersion term, so can put a state that dispersion binds, as it does a large adsorbed molecule, far too high. The methods' agreement is therefore also counted without it. A value “on a cluster” is a hybrid's on the slab, corrected to the named method on a cluster that is cut from it, and so isn't independent of that hybrid's."], "members": [{"member": "CH₃(g) + H* → CH₄(g)", "r²SCAN+rVV10": 0.06, "CCSD(T) on a cluster": 0.16, "HSE06-D3(BJ)": 0.06, "rev-vdW-DF2": -0.01, "RPBE": 0.05, "ωB97M-V on a cluster": 0.15}, {"member": "GeH₃(g) + H* → GeH₄(g)", "note": "Its own record lists a doubt.", "r²SCAN+rVV10": 0.07, "CCSD(T) on a cluster": 0.2, "HSE06-D3(BJ)": 0.1, "rev-vdW-DF2": 0.03, "RPBE": -0.09, "ωB97M-V on a cluster": 0.2}, {"member": "H(g) + H* → H₂(g)", "note": "A path with no barrier was found."}], "agreement": {"margin": 0.03, "all methods but CCSD(T) on a cluster and RPBE and ωB97M-V on a cluster": {"on_each_member's_sign": {"agree": 0, "disagree": 0, "too_close_to_tell": 2}, "on_each_pair's_order": {"agree": 0, "disagree": 0, "too_close_to_tell": 1}}, "all methods": {"on_each_member's_sign": {"agree": 0, "disagree": 1, "too_close_to_tell": 1}, "on_each_pair's_order": {"agree": 0, "disagree": 1}}, "HSE06-D3(BJ) against r²SCAN+rVV10": {"on_each_member's_sign": {"agree": 2, "disagree": 0}, "on_each_pair's_order": {"agree": 0, "disagree": 0, "too_close_to_tell": 1}, "mean_difference": 0.015, "mean_absolute_difference_as_percent_of_the_mean_size": 23.1, "mean_absolute_difference_in_changes_between_members_as_percent_of_their_mean_size": null}, "rev-vdW-DF2 against r²SCAN+rVV10": {"on_each_member's_sign": {"agree": 0, "disagree": 0, "too_close_to_tell": 2}, "on_each_pair's_order": {"agree": 0, "disagree": 0, "too_close_to_tell": 1}, "mean_difference": -0.055, "mean_absolute_difference_as_percent_of_the_mean_size": 84.6, "mean_absolute_difference_in_changes_between_members_as_percent_of_their_mean_size": null}, "CCSD(T) on a cluster against r²SCAN+rVV10": {"on_each_member's_sign": {"agree": 2, "disagree": 0}, "on_each_pair's_order": {"agree": 0, "disagree": 0, "too_close_to_tell": 1}, "mean_difference": 0.115, "mean_absolute_difference_as_percent_of_the_mean_size": 176.9, "mean_absolute_difference_in_changes_between_members_as_percent_of_their_mean_size": null}, "RPBE against r²SCAN+rVV10": {"on_each_member's_sign": {"agree": 1, "disagree": 1}, "on_each_pair's_order": {"agree": 0, "disagree": 0, "too_close_to_tell": 1}, "mean_difference": -0.085, "mean_absolute_difference_as_percent_of_the_mean_size": 130.8, "mean_absolute_difference_in_changes_between_members_as_percent_of_their_mean_size": null}, "ωB97M-V on a cluster against r²SCAN+rVV10": {"on_each_member's_sign": {"agree": 2, "disagree": 0}, "on_each_pair's_order": {"agree": 0, "disagree": 0, "too_close_to_tell": 1}, "mean_difference": 0.11, "mean_absolute_difference_as_percent_of_the_mean_size": 169.2, "mean_absolute_difference_in_changes_between_members_as_percent_of_their_mean_size": null}}}, {"quantity": "the largest rise on the whole way from the reactants to the products, any desorption included, in eV", "methods_and_checks": ["Plane-wave PAW DFT on slabs in the DFT code, with no zero-point terms. A learned potential proposed the structures, r²SCAN+rVV10 converged them, and any other method is a single point on those. This sort of step missed our check against measurements. Against 3 measured activation energies for an H atom to take hydrogen from silicon or diamond, with zero-point terms added and the lowest of our mechanisms for each, r²SCAN+rVV10 was off by 0.15 eV on average (131% of their mean size), and too low in each. Most of that error is diamond's, as silicon has almost no barrier. RPBE has no dispersion term, so can put a state that dispersion binds, as it does a large adsorbed molecule, far too high. The methods' agreement is therefore also counted without it. A value “on a cluster” is a hybrid's on the slab, corrected to the named method on a cluster that is cut from it, and so isn't independent of that hybrid's."], "members": [{"member": "CH₃(g) + H* → CH₄(g)", "r²SCAN+rVV10": 0.08, "CCSD(T) on a cluster": 0.16, "HSE06-D3(BJ)": 0.13, "rev-vdW-DF2": 0.1, "RPBE": 0.08, "ωB97M-V on a cluster": 0.15}, {"member": "GeH₃(g) + H* → GeH₄(g)", "note": "Its own record lists a doubt.", "r²SCAN+rVV10": 0.15, "CCSD(T) on a cluster": 0.2, "HSE06-D3(BJ)": 0.25, "rev-vdW-DF2": 0.17, "RPBE": 0.16, "ωB97M-V on a cluster": 0.21}, {"member": "H(g) + H* → H₂(g)", "note": "No saddle was found.", "r²SCAN+rVV10": 0.0}], "agreement": {"margin": 0.03, "all methods but CCSD(T) on a cluster and RPBE and ωB97M-V on a cluster": {"on_each_member's_sign": {"agree": 2, "disagree": 0}, "on_each_pair's_order": {"agree": 1, "disagree": 0}}, "all methods": {"on_each_member's_sign": {"agree": 2, "disagree": 0}, "on_each_pair's_order": {"agree": 1, "disagree": 0}}, "HSE06-D3(BJ) against r²SCAN+rVV10": {"on_each_member's_sign": {"agree": 2, "disagree": 0}, "on_each_pair's_order": {"agree": 1, "disagree": 0}, "mean_difference": 0.075, "mean_absolute_difference_as_percent_of_the_mean_size": 65.2, "mean_absolute_difference_in_changes_between_members_as_percent_of_their_mean_size": 71.4}, "rev-vdW-DF2 against r²SCAN+rVV10": {"on_each_member's_sign": {"agree": 2, "disagree": 0}, "on_each_pair's_order": {"agree": 1, "disagree": 0}, "mean_difference": 0.02, "mean_absolute_difference_as_percent_of_the_mean_size": 17.4, "mean_absolute_difference_in_changes_between_members_as_percent_of_their_mean_size": 0.0}, "CCSD(T) on a cluster against r²SCAN+rVV10": {"on_each_member's_sign": {"agree": 2, "disagree": 0}, "on_each_pair's_order": {"agree": 1, "disagree": 0}, "mean_difference": 0.065, "mean_absolute_difference_as_percent_of_the_mean_size": 56.5, "mean_absolute_difference_in_changes_between_members_as_percent_of_their_mean_size": 42.9}, "RPBE against r²SCAN+rVV10": {"on_each_member's_sign": {"agree": 2, "disagree": 0}, "on_each_pair's_order": {"agree": 1, "disagree": 0}, "mean_difference": 0.005, "mean_absolute_difference_as_percent_of_the_mean_size": 4.3, "mean_absolute_difference_in_changes_between_members_as_percent_of_their_mean_size": 14.3}, "ωB97M-V on a cluster against r²SCAN+rVV10": {"on_each_member's_sign": {"agree": 2, "disagree": 0}, "on_each_pair's_order": {"agree": 1, "disagree": 0}, "mean_difference": 0.065, "mean_absolute_difference_as_percent_of_the_mean_size": 56.5, "mean_absolute_difference_in_changes_between_members_as_percent_of_their_mean_size": 14.3}}}, {"quantity": "the saddle's energy from the gas, in eV", "methods_and_checks": ["Plane-wave PAW DFT on slabs in the DFT code, with no zero-point terms. A learned potential proposed the structures, r²SCAN+rVV10 converged them, and any other method is a single point on those. This sort of step missed our check against measurements. Against 3 measured activation energies for an H atom to take hydrogen from silicon or diamond, with zero-point terms added and the lowest of our mechanisms for each, r²SCAN+rVV10 was off by 0.15 eV on average (131% of their mean size), and too low in each. Most of that error is diamond's, as silicon has almost no barrier. RPBE has no dispersion term, so can put a state that dispersion binds, as it does a large adsorbed molecule, far too high. The methods' agreement is therefore also counted without it. A value “on a cluster” is a hybrid's on the slab, corrected to the named method on a cluster that is cut from it, and so isn't independent of that hybrid's."], "members": [{"member": "CH₃(g) + H* → CH₄(g)", "r²SCAN+rVV10": -0.03, "CCSD(T) on a cluster": 0.06, "HSE06-D3(BJ)": -0.07, "rev-vdW-DF2": -0.12, "RPBE": 0.08, "ωB97M-V on a cluster": 0.05}, {"member": "GeH₃(g) + H* → GeH₄(g)", "note": "Its own record lists a doubt.", "r²SCAN+rVV10": -0.12, "CCSD(T) on a cluster": -0.07, "HSE06-D3(BJ)": -0.22, "rev-vdW-DF2": -0.18, "RPBE": 0.07, "ωB97M-V on a cluster": -0.08}, {"member": "H(g) + H* → H₂(g)", "note": "A path with no barrier was found."}], "agreement": {"margin": 0.03, "all methods but CCSD(T) on a cluster and RPBE and ωB97M-V on a cluster": {"on_each_member's_sign": {"agree": 1, "disagree": 0, "too_close_to_tell": 1}, "on_each_pair's_order": {"agree": 1, "disagree": 0}}, "all methods": {"on_each_member's_sign": {"agree": 0, "disagree": 2}, "on_each_pair's_order": {"agree": 0, "disagree": 0, "too_close_to_tell": 1}}, "HSE06-D3(BJ) against r²SCAN+rVV10": {"on_each_member's_sign": {"agree": 1, "disagree": 0, "too_close_to_tell": 1}, "on_each_pair's_order": {"agree": 1, "disagree": 0}, "mean_difference": -0.07, "mean_absolute_difference_as_percent_of_the_mean_size": 93.3, "mean_absolute_difference_in_changes_between_members_as_percent_of_their_mean_size": 66.7}, "rev-vdW-DF2 against r²SCAN+rVV10": {"on_each_member's_sign": {"agree": 1, "disagree": 0, "too_close_to_tell": 1}, "on_each_pair's_order": {"agree": 1, "disagree": 0}, "mean_difference": -0.075, "mean_absolute_difference_as_percent_of_the_mean_size": 100.0, "mean_absolute_difference_in_changes_between_members_as_percent_of_their_mean_size": 33.3}, "CCSD(T) on a cluster against r²SCAN+rVV10": {"on_each_member's_sign": {"agree": 1, "disagree": 0, "too_close_to_tell": 1}, "on_each_pair's_order": {"agree": 1, "disagree": 0}, "mean_difference": 0.07, "mean_absolute_difference_as_percent_of_the_mean_size": 93.3, "mean_absolute_difference_in_changes_between_members_as_percent_of_their_mean_size": 44.4}, "RPBE against r²SCAN+rVV10": {"on_each_member's_sign": {"agree": 0, "disagree": 1, "too_close_to_tell": 1}, "on_each_pair's_order": {"agree": 0, "disagree": 0, "too_close_to_tell": 1}, "mean_difference": 0.15, "mean_absolute_difference_as_percent_of_the_mean_size": 200.0, "mean_absolute_difference_in_changes_between_members_as_percent_of_their_mean_size": 88.9}, "ωB97M-V on a cluster against r²SCAN+rVV10": {"on_each_member's_sign": {"agree": 1, "disagree": 0, "too_close_to_tell": 1}, "on_each_pair's_order": {"agree": 1, "disagree": 0}, "mean_difference": 0.06, "mean_absolute_difference_as_percent_of_the_mean_size": 80.0, "mean_absolute_difference_in_changes_between_members_as_percent_of_their_mean_size": 44.4}}}, {"quantity": "the adsorption energy, in eV", "methods_and_checks": ["Plane-wave PAW DFT on slabs in the DFT code, with no zero-point terms. A learned potential proposed the structures, r²SCAN+rVV10 converged them, and any other method is a single point on those. This sort of step missed our check against measurements. Against 3 measured activation energies for an H atom to take hydrogen from silicon or diamond, with zero-point terms added and the lowest of our mechanisms for each, r²SCAN+rVV10 was off by 0.15 eV on average (131% of their mean size), and too low in each. Most of that error is diamond's, as silicon has almost no barrier. RPBE has no dispersion term, so can put a state that dispersion binds, as it does a large adsorbed molecule, far too high. The methods' agreement is therefore also counted without it. A value “on a cluster” is a hybrid's on the slab, corrected to the named method on a cluster that is cut from it, and so isn't independent of that hybrid's."], "members": [{"member": "CH₃(g) + H* → CH₄(g)", "r²SCAN+rVV10": -0.08, "CCSD(T) on a cluster": -0.1, "HSE06-D3(BJ)": -0.12, "rev-vdW-DF2": -0.11, "RPBE": 0.03, "ωB97M-V on a cluster": -0.11}, {"member": "GeH₃(g) + H* → GeH₄(g)", "note": "Its own record lists a doubt.", "r²SCAN+rVV10": -0.19, "CCSD(T) on a cluster": -0.26, "HSE06-D3(BJ)": -0.32, "rev-vdW-DF2": -0.21, "RPBE": 0.16, "ωB97M-V on a cluster": -0.28}], "agreement": {"margin": 0.03, "all methods but CCSD(T) on a cluster and RPBE and ωB97M-V on a cluster": {"on_each_member's_sign": {"agree": 2, "disagree": 0}, "on_each_pair's_order": {"agree": 1, "disagree": 0}}, "all methods": {"on_each_member's_sign": {"agree": 0, "disagree": 1, "too_close_to_tell": 1}, "on_each_pair's_order": {"agree": 0, "disagree": 1}}, "HSE06-D3(BJ) against r²SCAN+rVV10": {"on_each_member's_sign": {"agree": 2, "disagree": 0}, "on_each_pair's_order": {"agree": 1, "disagree": 0}, "mean_difference": -0.085, "mean_absolute_difference_as_percent_of_the_mean_size": 63.0, "mean_absolute_difference_in_changes_between_members_as_percent_of_their_mean_size": 81.8}, "rev-vdW-DF2 against r²SCAN+rVV10": {"on_each_member's_sign": {"agree": 2, "disagree": 0}, "on_each_pair's_order": {"agree": 1, "disagree": 0}, "mean_difference": -0.025, "mean_absolute_difference_as_percent_of_the_mean_size": 18.5, "mean_absolute_difference_in_changes_between_members_as_percent_of_their_mean_size": 9.1}, "CCSD(T) on a cluster against r²SCAN+rVV10": {"on_each_member's_sign": {"agree": 2, "disagree": 0}, "on_each_pair's_order": {"agree": 1, "disagree": 0}, "mean_difference": -0.045, "mean_absolute_difference_as_percent_of_the_mean_size": 33.3, "mean_absolute_difference_in_changes_between_members_as_percent_of_their_mean_size": 45.5}, "RPBE against r²SCAN+rVV10": {"on_each_member's_sign": {"agree": 0, "disagree": 1, "too_close_to_tell": 1}, "on_each_pair's_order": {"agree": 0, "disagree": 1}, "mean_difference": 0.23, "mean_absolute_difference_as_percent_of_the_mean_size": 170.4, "mean_absolute_difference_in_changes_between_members_as_percent_of_their_mean_size": 218.2}, "ωB97M-V on a cluster against r²SCAN+rVV10": {"on_each_member's_sign": {"agree": 2, "disagree": 0}, "on_each_pair's_order": {"agree": 1, "disagree": 0}, "mean_difference": -0.06, "mean_absolute_difference_as_percent_of_the_mean_size": 44.4, "mean_absolute_difference_in_changes_between_members_as_percent_of_their_mean_size": 54.5}}}, {"quantity": "the reaction energy, in eV", "methods_and_checks": ["Plane-wave PAW DFT on slabs in the DFT code, with no zero-point terms. A learned potential proposed the structures, r²SCAN+rVV10 converged them, and any other method is a single point on those. This sort of step missed our check against measurements. Against 3 measured activation energies for an H atom to take hydrogen from silicon or diamond, with zero-point terms added and the lowest of our mechanisms for each, r²SCAN+rVV10 was off by 0.15 eV on average (131% of their mean size), and too low in each. Most of that error is diamond's, as silicon has almost no barrier. RPBE has no dispersion term, so can put a state that dispersion binds, as it does a large adsorbed molecule, far too high. The methods' agreement is therefore also counted without it. A value “on a cluster” is a hybrid's on the slab, corrected to the named method on a cluster that is cut from it, and so isn't independent of that hybrid's."], "members": [{"member": "CH₃(g) + H* → CH₄(g)", "r²SCAN+rVV10": -1.19, "CCSD(T) on a cluster": -1.24, "HSE06-D3(BJ)": -1.32, "rev-vdW-DF2": -1.32, "RPBE": -1.31, "ωB97M-V on a cluster": -1.24}, {"member": "GeH₃(g) + H* → GeH₄(g)", "note": "Its own record lists a doubt.", "r²SCAN+rVV10": -0.26, "CCSD(T) on a cluster": -0.27, "HSE06-D3(BJ)": -0.29, "rev-vdW-DF2": -0.26, "RPBE": -0.26, "ωB97M-V on a cluster": -0.2}, {"member": "H(g) + H* → H₂(g)", "r²SCAN+rVV10": -1.18, "CCSD(T) on a cluster": -1.13, "HSE06-D3(BJ)": -1.1, "rev-vdW-DF2": -1.28, "RPBE": -1.23, "ωB97M-V on a cluster": -1.07}], "agreement": {"margin": 0.03, "all methods but CCSD(T) on a cluster and RPBE and ωB97M-V on a cluster": {"on_each_member's_sign": {"agree": 3, "disagree": 0}, "on_each_pair's_order": {"agree": 2, "disagree": 0, "too_close_to_tell": 1}}, "all methods": {"on_each_member's_sign": {"agree": 3, "disagree": 0}, "on_each_pair's_order": {"agree": 2, "disagree": 0, "too_close_to_tell": 1}}, "HSE06-D3(BJ) against r²SCAN+rVV10": {"on_each_member's_sign": {"agree": 3, "disagree": 0}, "on_each_pair's_order": {"agree": 2, "disagree": 0, "too_close_to_tell": 1}, "mean_difference": -0.0267, "mean_absolute_difference_as_percent_of_the_mean_size": 9.1, "mean_absolute_difference_in_changes_between_members_as_percent_of_their_mean_size": 22.6}, "rev-vdW-DF2 against r²SCAN+rVV10": {"on_each_member's_sign": {"agree": 3, "disagree": 0}, "on_each_pair's_order": {"agree": 2, "disagree": 0, "too_close_to_tell": 1}, "mean_difference": -0.0767, "mean_absolute_difference_as_percent_of_the_mean_size": 8.7, "mean_absolute_difference_in_changes_between_members_as_percent_of_their_mean_size": 14.0}, "CCSD(T) on a cluster against r²SCAN+rVV10": {"on_each_member's_sign": {"agree": 3, "disagree": 0}, "on_each_pair's_order": {"agree": 2, "disagree": 0, "too_close_to_tell": 1}, "mean_difference": -0.00333, "mean_absolute_difference_as_percent_of_the_mean_size": 4.2, "mean_absolute_difference_in_changes_between_members_as_percent_of_their_mean_size": 10.8}, "RPBE against r²SCAN+rVV10": {"on_each_member's_sign": {"agree": 3, "disagree": 0}, "on_each_pair's_order": {"agree": 2, "disagree": 0, "too_close_to_tell": 1}, "mean_difference": -0.0567, "mean_absolute_difference_as_percent_of_the_mean_size": 6.5, "mean_absolute_difference_in_changes_between_members_as_percent_of_their_mean_size": 12.9}, "ωB97M-V on a cluster against r²SCAN+rVV10": {"on_each_member's_sign": {"agree": 3, "disagree": 0}, "on_each_pair's_order": {"agree": 2, "disagree": 0, "too_close_to_tell": 1}, "mean_difference": 0.04, "mean_absolute_difference_as_percent_of_the_mean_size": 8.4, "mean_absolute_difference_in_changes_between_members_as_percent_of_their_mean_size": 17.2}}}]}